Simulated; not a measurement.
{"formula": "CaBi2O4", "space_group": "Imma", "property": "elastic stiffness", "method": {"name": "r²SCAN, from the stresses under strains of about 1% with the atoms relaxed, at 0 K", "program": "dft", "known_error": "In our tests of r²SCAN on semiconductors and insulators without moments, the bulk modulus was typically 6% from the measured one (167 crystals), and the shear modulus 4%, mostly too high (57)."}, "notes": ["The constants are the independent ones, in Voigt's notation, with x along a and y in the plane of a and b.", "The first three moduli are a polycrystal's, as Hill's means of Reuss's and Voigt's bounds, and they give the sound speeds and the Debye temperature. The hydrostatic bulk modulus is a single crystal's, in the limit of zero pressure. The minimum conductivity is Cahill's estimate of what vibrations alone would carry in the same solid fully disordered, at high temperature, and isn't the crystal's.", "An elastically stable crystal can still have unstable vibrations.", "The values leave out spin–orbit coupling.", "The remaining notes are on the crystal's structure and ground state.", "The gap in r²SCAN is typically 20 to 30% too narrow, by our tests.", "With spin–orbit coupling a gap in r²SCAN is usually too narrow, so it needn't be nearer the real one than the gap without."], "values": {"bulk_modulus_GPa": 110, "shear_modulus_GPa": 23.0, "young_modulus_GPa": 64.5, "poisson_ratio": 0.4, "elastically_stable": true, "elastic_constants_GPa": {"C11": 154, "C12": 97.5, "C13": 87.0, "C22": 129, "C23": 97.7, "C33": 149, "C44": 20.0, "C55": 20.2, "C66": 28.1}, "density_g_per_cm3": 7.3, "hydrostatic_bulk_modulus_GPa": 110, "bulk_modulus_bounds_GPa": [110, 111], "shear_modulus_bounds_GPa": [22.4, 23.6], "universal_anisotropy_index": 0.28, "bulk_over_shear_modulus": 4.81, "young_moduli_along_x_y_z_GPa": [77.6, 48.6, 72.5], "linear_compressibilities_along_x_y_z_per_TPa": [2.58, 3.71, 2.78], "longitudinal_sound_speed_km_per_s": 4.4, "transverse_sound_speed_km_per_s": 1.77, "mean_sound_speed_km_per_s": 2.01, "debye_temperature_K": 233, "minimum_lattice_thermal_conductivity_W_per_m_K": 0.67}, "structure": {"cell": {"a": 6.867, "b": 7.062, "c": 9.791}, "sites": [["Ca", "4a", 0, 0, 0], ["Bi", "4c", 0.25, 0.25, 0.25], ["Bi", "4e", 0, 0.25, 0.6255], ["O", "8h", 0, 0.0168, 0.241], ["O", "8i", 0.2365, 0.25, 0.0076]], "relaxed_in": "r²SCAN", "starting_structure": "a calculated one from the Alexandria database"}, "ground_state": {"method": "r²SCAN", "program": "dft", "energy_above_hull_meV_per_atom": 119, "magnetic_order": "none"}, "notes_on_the_results": {"notes": ["The remaining notes are on the crystal's structure and ground state.", "The crystal lies 119 meV per atom above another structure of this formula, one from the Materials Project in space group C2/c."]}, "run_times": {"this_property": ["r²SCAN relaxation in a fixed cell for the elastic constants, 7 runs (14 atoms, 72 k-points): from 7 s (2 steps) to 13 s (4 steps) on 16 vCPUs (AMD EPYC), summing to 76 s."]}}